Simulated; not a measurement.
{"formula": "Mn2FeIr9", "space_group": "P4/mmm", "property": "Mössbauer parameters", "of": {"nucleus": "193Ir"}, "method": {"name": "r²SCAN", "program": "dft", "known_error": "These runs use the DFT code's usual PAW data, as the ground state did."}, "notes": ["The hyperfine field rests on the calculated magnetic order, leaves out its orbital and dipolar parts, which can be as large, and isn't given as a value. It has hardly been tested at this nucleus, and may be several times off.", "Spin–orbit coupling is left out, which can move the gradients at and beside Ir. In our tests it moved some heavy elements' by next to nothing, and Bi's in Bi₂Se₃ by over half.", "The gradients are those of the magnetic state, whose order, uneven filling of the orbitals or slight distortion can give a site a gradient or an asymmetry that the structure's symmetry forbids.", "The remaining notes are on the crystal's structure and ground state.", "r²SCAN puts the magnetic metals Cr, Fe and Co too low in energy beside many of their compounds, so one that has been made can seem unstable, most of all where that element is among its competing phases.", "r²SCAN can give a metal moments that are too large, or that the real one lacks, and can choose the wrong order."], "structure": {"cell": {"a": 3.814, "c": 11.454}, "sites": [["Mn", "2g", 0, 0, 0.3322], ["Fe", "1a", 0, 0, 0], ["Ir", "1c", 0.5, 0.5, 0], ["Ir", "2e", 0, 0.5, 0.5], ["Ir", "2h", 0.5, 0.5, 0.3332], ["Ir", "4i", 0, 0.5, 0.1654]], "relaxed_in": "r²SCAN", "starting_structure": "a calculated one from the Alexandria database"}, "values": {"sites": {"Ir1": {"isomer_shift_mm_per_s": 0.39, "quadrupole_splitting_mm_per_s": -0.96, "Vzz_1e21_V_per_m2": -6.24, "asymmetry": 0, "Vzz_axis": "along c", "contact_hyperfine_field_T": null}, "Ir2": {"isomer_shift_mm_per_s": 0.44, "quadrupole_splitting_mm_per_s": -0.44, "Vzz_1e21_V_per_m2": -2.67, "asymmetry": 0.64, "Vzz_axis": "at right angles to c", "contact_hyperfine_field_T": null}, "Ir3": {"isomer_shift_mm_per_s": 0.44, "quadrupole_splitting_mm_per_s": -0.96, "Vzz_1e21_V_per_m2": -6.25, "asymmetry": 0, "Vzz_axis": "along c", "contact_hyperfine_field_T": null}, "Ir4": {"isomer_shift_mm_per_s": 0.43, "quadrupole_splitting_mm_per_s": -0.78, "Vzz_1e21_V_per_m2": -5.02, "asymmetry": 0.25, "Vzz_axis": "at right angles to c", "contact_hyperfine_field_T": null}}, "mean_isomer_shift_mm_per_s": 0.43}, "ground_state": {"method": "r²SCAN", "program": "dft", "energy_above_hull_meV_per_atom": 23, "magnetic_order": "antiferromagnetic"}, "notes_on_the_results": {"notes": ["The parameters are for atoms at rest. Velocities are for the γ ray of 73 keV. The splitting has the sign of eQVzz, for the ground level's tabulated quadrupole moment Q of +751 mb (Stone, IAEA, INDC(NDS)-0833, 2021). A site's number counts its element's sites in the structure's order.", "At Ir1 the calculation gives a contact hyperfine field of size 29.8 T.", "At Ir2 the calculation gives a contact hyperfine field of zero.", "At Ir3 the calculation gives a contact hyperfine field of size 41.6 T.", "At Ir4 the calculation gives a contact hyperfine field of size 11.4 T.", "By Löwdin's projections in the DFT code, Ir1's d orbitals hold 7.96 electrons, and dxy + dx²−y² − (dxz + dyz)/2 − dz² is +0.11, with z along the axis of Vzz; Ir3's d orbitals hold 7.95 electrons, and dxy + dx²−y² − (dxz + dyz)/2 − dz² is +0.10, with z along the axis of Vzz; Ir4's d orbitals hold 7.96 electrons, and dxy + dx²−y² − (dxz + dyz)/2 − dz² is +0.10, with z along the axis of Vzz. These counts move charge from anions to cations, so they compare only between sites with like neighbours, and to about 0.03 electron. A positive imbalance makes Vzz more positive, but uneven p orbitals, which aren't counted, often outweigh it.", "The isomer shift is against Ir metal, from the density at the nucleus by a straight line that is fitted to the measured shifts of 7 sites. So few sites make the known error itself unsure, and five of them are complex ions, which we calculated in salts of our own choice."]}, "run_times": {"this_property": ["r²SCAN single point with electric field gradients (24 atoms, 576 k-points, spin-polarised): 7.3 min on 16 vCPUs (Intel Xeon).", "r²SCAN single point with electric field gradients on a coarser k-mesh as a check (24 atoms, 324 k-points, spin-polarised): 2.9 min on 16 vCPUs (Intel Xeon).", "r²SCAN single point (24 atoms, 324 k-points, spin-polarised): 66 s on 16 vCPUs (AMD EPYC).", "Together these used 3.0 vCPU-hours."]}}